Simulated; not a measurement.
{"formula": "NbGaSi", "space_group": "Cmcm", "property": "Bader charges", "method": {"name": "r²SCAN, with Bader's analysis of the density", "program": "our DFT code", "known_error": "In our tests on over 100 crystals, our DFT code's and VASP's mean charges of an element differed by 0.01 e in the median, and by about 0.3 e at most, in perchlorates, where our DFT code's match a calculation with all the electrons."}, "notes": ["A Bader charge is not an oxidation state: in a salt it's usually smaller, and in an alloy it also counts how the atoms share the space.", "Our own script averages the atoms' charges, and gives any maximum of the density on a bond between two like atoms of a non-metal or metalloid to those atoms.", "Electrons between the atoms, as in an electride, count as an atom's unless the density has a maximum there."], "structure": {"cell": {"a": 3.605, "b": 14.103, "c": 3.635}, "sites": [["Nb", "4c", 0, 0.0964, 0.25], ["Ga", "4c", 0, 0.7496, 0.25], ["Si", "4c", 0, 0.4423, 0.25]], "relaxed_in": "r²SCAN", "starting_structure": "a calculated one from the Alexandria database"}, "values": {"mean_charges_e": {"Nb": 0.85, "Ga": -0.21, "Si": -0.64}, "mean_basin_volumes_Å3": {"Nb": 14.6, "Ga": 15.5, "Si": 16.0}}, "ground_state": {"method": "r²SCAN", "program": "our DFT code", "energy_above_hull_meV_per_atom": 0, "magnetic_order": "none"}, "run_times": {"this_property": ["Our DFT code, r²SCAN single point with Bader charges (6 atoms, 1,080 k-points): 31 s on 4 vCPUs (AMD EPYC)."]}}